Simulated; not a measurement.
{"formula": "Sr4Bi2O9", "space_group": "P2_1/c", "property": "spin–orbit splittings at the band edges", "method": {"name": "r²SCAN with spin–orbit coupling", "program": "dft", "known_error": "In our tests on 11 semiconductors with no atom heavier than tellurium, r²SCAN's split-off energies were typically 5% under the measured ones (in Carrier and Wei, arXiv:cond-mat/0403409), while its gaps are usually too narrow, and its spin splittings have had only one test against measurement (Sakano et al., arXiv:1205.3005)."}, "notes": ["The bands, and so the gap, were made self-consistent with spin–orbit coupling, with no atom moved.", "The crystal has an inversion, which with time reversal keeps every level twofold, so no band's spins are split.", "Coordinates of k are in the reciprocal axes of the conventional cell.", "The remaining notes are on the crystal's structure and ground state.", "The gap in r²SCAN is typically 20 to 30% too narrow, by our tests."], "values": {"r²SCAN_gap_without_the_coupling_eV": 1.49, "r²SCAN_gap_with_the_coupling_eV": 1.52, "valence_top_at": "near k = (0.5, 0.42, 0)", "conduction_bottom_at": "Γ", "valence_spin_splitting_meV": 0, "valence_spin_splitting_coefficient_α_eV_Å": 0, "conduction_spin_splitting_meV": 0, "conduction_spin_splitting_coefficient_α_eV_Å": 0}, "structure": {"cell": {"a": 8.45, "b": 6.124, "c": 19.716, "beta": 114.96}, "sites": [["Sr", "4e", 0.0718, 0.0525, 0.8293], ["Sr", "4e", 0.1592, 0.001, 0.6673], ["Sr", "4e", 0.2499, 0.5528, 0.0097], ["Sr", "4e", 0.4177, 0.0477, 0.1667], ["Bi", "2a", 0, 0, 0], ["Bi", "2b", 0.5, 0, 0], ["Bi", "4e", 0.3303, 0.5069, 0.8376], ["O", "4e", 0.0912, 0.2107, 0.5548], ["O", "4e", 0.143, 0.6637, 0.5986], ["O", "4e", 0.1518, 0.0513, 0.3792], ["O", "4e", 0.194, 0.1896, 0.2462], ["O", "4e", 0.2166, 0.7133, 0.2788], ["O", "4e", 0.2256, 0.5388, 0.4666], ["O", "4e", 0.4623, 0.0336, 0.6907], ["O", "4e", 0.4697, 0.2046, 0.9065], ["O", "4e", 0.4967, 0.7176, 0.9353]], "relaxed_in": "r²SCAN", "starting_structure": "a guess, made by putting other elements into another crystal's structure, and relaxing or resizing it with learned potentials"}, "ground_state": {"method": "r²SCAN", "program": "dft", "energy_above_hull_meV_per_atom": 0, "magnetic_order": "none"}, "notes_on_the_results": {"notes": ["Without the coupling, neither edge is a threefold level that lies clear of the other bands, so no split-off energy is given."]}, "run_times": {"this_property": ["r²SCAN+SOC single point with band energies (60 atoms, 12 k-points, with a search for the band edges over many further k-points): 93 s on 16 vCPUs (AMD EPYC)."]}}